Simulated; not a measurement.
{"formula": "ZrNiGa2", "space_group": "I4mm", "property": "surface energy and work function", "of": {"face": "(1 1 0)", "termination": "half a plane of Ni2Ga4, with Zr at 0.81 Å beneath it as cut"}, "method": {"name": "r²SCAN on a slab", "program": "dft", "known_error": "In our r²SCAN tests, work functions were 0.2 eV too low on average and up to 0.7 (37 faces of 16 crystals), and five elements' mean surface energies within 21% of measurement; compounds' are untested."}, "notes": ["The slab has no spin, so any moment that Ni would take up at the face is left out.", "The surface stress is rough: in our test on one face of a metal, it went from 0.8 to 1.9 N/m with the mesh and the thickness.", "The cut leaves half of one plane on each side, and a face that ends in a whole plane can have very different values.", "The slab is bare and stoichiometric. A learned potential (PET-OMat) chose its cut and starting positions, from which r²SCAN relaxed it. A reconstruction may have been missed, and no other thickness was tried.", "The remaining notes are on the crystal's structure and ground state.", "A real form can lie above another if it is made at high pressure or temperature. DFT can also misrank two forms, as r²SCAN puts rutile above anatase, and hcp Co above bcc."], "caution": "The crystal's structure or ground state is in some doubt; see the notes after the results.", "values": {"surface_energy_J_per_m2": 1.65, "work_function_eV": 4.57, "tensile_surface_stress_averaged_over_directions_N_per_m": 2.4, "outer_atoms_move_out_from_slab_middle_A": {"Ga": {"least": -0.12, "greatest": 0.13}, "Ni": -0.42}}, "structure": {"cell": {"a": 12.297, "c": 8.072}, "sites": [["Zr", "2a", 0, 0, 0], ["Zr", "2a", 0, 0, 0.438], ["Zr", "8c", 0.2033, 0.2033, 0.569], ["Zr", "8d", 0.2864, 0, 0.0604], ["Ni", "4b", 0, 0.5, 0.3314], ["Ni", "8c", 0.1626, 0.1626, 0.9039], ["Ni", "8d", 0.2175, 0, 0.4162], ["Ga", "8c", 0.1343, 0.1343, 0.2215], ["Ga", "8d", 0.1586, 0, 0.728], ["Ga", "8d", 0.3824, 0, 0.5799], ["Ga", "16e", 0.1407, 0.3522, 0.3171]], "relaxed_in": "r²SCAN", "starting_structure": "a calculated one from the Materials Project", "slab": {"atoms": 80, "thickness_A": 17.4, "surface_cell": {"a": 8.07, "b": 9.59, "gamma": 65.1}}}, "ground_state": {"method": "r²SCAN", "program": "dft", "energy_above_hull_meV_per_atom": 13, "magnetic_order": "none"}, "notes_on_the_results": {"notes": ["The cut breaks 19.9 Zr–Ga (2.82 to 3.08 Å), 14.2 Ga–Ga (2.66 to 3.15 Å), 14.2 Ni–Ga (2.47 to 2.53 Å), 5.7 Zr–Ni (2.69 to 3.21 Å) and 5.7 Zr–Zr (3.65 Å) bonds per nm², for the two new faces together.", "Another cut of this face gives 1.71 J/m².", "The remaining notes are on the crystal's structure and ground state.", "The crystal lies 13 meV per atom above another structure of this formula, one from Alexandria in space group Cmcm."]}, "run_times": {"this_property": ["The learned potential PET-OMat, first guess at the structure, which DFT may not use (40 atoms): 10 s on 4 vCPUs (Intel Xeon).", "The learned potential PET-OMat, screening and relaxations of candidate slabs, 4 runs: from 68 s (at most 112 atoms, 1 face) to 2.4 min (at most 112 atoms, 3 faces) on 16 vCPUs (AMD EPYC), summing to 7.5 min.", "r²SCAN relaxation in a fixed cell, 5 runs (80 atoms, cell with vacuum): from 3.0 min (15 k-points, 6 steps) to 7.1 min (20 k-points, 8 steps) on 16 vCPUs (Intel Xeon), summing to 22 min.", "r²SCAN single point, 8 runs: from 73 s (80 atoms, 35 k-points, cell with vacuum) to 8.5 min (80 atoms, 42 k-points, cell with vacuum) on 16 vCPUs, summing to 40 min.", "Together these used 18 vCPU-hours.", "These runs were for 5 cuts of its faces together."]}}